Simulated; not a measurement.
{"formula": "Sc3Zn8Al", "space_group": "R3m", "property": "relaxed structure and formation energy", "method": {"name": "r²SCAN", "program": "dft", "known_error": "On alloys and other crystals with few anions or none in our tests, it missed measured formation enthalpies by 0.05 eV per atom and volumes by 1.5% on average. Its competing phases and elements may have used any of our builds. Put on one zero, their energies agreed within 0.13 meV per atom in nine of ten, but about one magnetic run in fifty ended in another state."}, "notes": ["A learned potential took the relaxation's first steps, and DFT finished it. No distortion of lower symmetry was looked for, except any that an order of spins or orbitals brings, so the crystal may be unstable against one.", "The hull is built from a list of measured and predicted phases of these elements, in the same method. Most of those were relaxed by a learned potential and then loosely by DFT, which in a few left the potential's cell as it was.", "In our tests the cohesive energies of 22 transition metals missed by 0.4 eV per atom on average, and a compound carries its elements' errors in proportion.", "The states at the Fermi level are averaged over about 0.1 eV.", "A label such as Sc1 counts that element's sites, in the structure's order.", "The formation energy is relative to hcp Sc (ferromagnetic in r²SCAN, unlike the real metal; the moments lower that metal by about 40 meV per Sc atom), hcp Zn and fcc Al.", "Our list of phases has no other structure of this formula, so none was compared."], "caution": "Some of these results are doubtful; see the notes after them.", "structure": {"cell": {"a": 5.175, "c": 25.111}, "sites": [["Sc", "3a", 0, 0, 0], ["Sc", "3a", 0, 0, 0.1258], ["Sc", "3a", 0, 0, 0.5051], ["Zn", "3a", 0, 0, 0.3151], ["Zn", "3a", 0, 0, 0.8136], ["Zn", "9b", 0.1655, 0.8345, 0.3975], ["Zn", "9b", 0.1662, 0.8338, 0.8973], ["Al", "3a", 0, 0, 0.6292]], "relaxed_in": "r²SCAN", "before_relaxation": {"source": "a calculated one from the Alexandria database", "space_group": "R3m", "cell": {"a": 5.25, "c": 25.231}, "sites": [["Sc", "3a", 0, 0, 0], ["Sc", "3a", 0, 0, 0.1255], ["Sc", "3a", 0, 0, 0.5055], ["Zn", "3a", 0, 0, 0.3144], ["Zn", "3a", 0, 0, 0.8137], ["Zn", "9b", 0.1654, 0.8346, 0.3974], ["Zn", "9b", 0.1663, 0.8337, 0.897], ["Al", "3a", 0, 0, 0.6277]]}}, "values": {"formation_energy_eV_per_atom": -0.291, "energy_above_hull_meV_per_atom": 83, "cohesive_energy_eV_per_atom": 2.58, "band_gap_eV": 0.0, "states_at_fermi_level_per_eV_per_atom": 0.53, "unenhanced_sommerfeld_coefficient_mJ_per_K2_per_mol_of_atoms": 1.25, "density_g_per_cm3": 5.86, "volume_Å3_per_atom": 16.18, "magnetic_order": "ferromagnetic", "kind_of_order_is_decided_in_this_method": false, "dimensions_of_bonding": 3, "is_polar": true, "nearest_neighbours_Å": {"Zn–Zn": 2.55, "Zn–Al": 2.96, "Sc–Zn": 2.98}, "neighbours": {"Sc1": "12 Zn (3 at 2.98, 3 at 3.02 and 6 at 3.05 Å), 3 Al at 3.13 Å and 1 Sc at 3.16 Å", "Sc2": "12 Zn (6 at 3.02 and 6 at 3.03 Å) and 4 Sc (1 at 3.16 and 3 at 3.20 Å)", "Sc3": "12 Zn (6 at 2.98, 3 at 3.05 and 3 at 3.08 Å), 1 Al at 3.12 Å and 3 Sc at 3.20 Å", "Zn1": "6 Zn (3 at 2.55 and 3 at 2.60 Å), 3 Sc at 3.02 Å and 3 Al at 3.03 Å [icosahedron]", "Zn2": "6 Zn at 2.57 Å and 6 Sc (3 at 3.03 and 3 at 3.05 Å) [icosahedron]", "Zn3": "6 Zn (1 at 2.55, 3 at 2.57 and 2 at 2.61 Å), 1 Al at 2.96 Å and 5 Sc (2 at 3.02, 2 at 3.05 and 1 at 3.08 Å) [icosahedron]", "Zn4": "6 Zn at 2.57 to 2.60 Å, 4 Sc (3 at 2.98 and 1 at 3.03 Å) and 2 Al at 3.06 Å [icosahedron]", "Al": "12 Zn (3 at 2.96, 3 at 3.03 and 6 at 3.06 Å) and 4 Sc (1 at 3.12 and 3 at 3.13 Å)"}, "lowest_mixture_of_other_formulas": [{"formula": "ScZn3", "space_group": "Pnma", "share_of_atoms": 0.867, "formation_energy_eV_per_atom": -0.359, "structure_is_by_analogy": true}, {"formula": "Sc2ZnAl5", "space_group": "Pbam", "share_of_atoms": 0.133, "formation_energy_eV_per_atom": -0.47, "structure_is_by_analogy": true}], "energy_above_that_mixture_meV_per_atom": 83}, "notes_on_the_results": {"notes": ["The magnetic order is undecided, since a rougher run with opposed spins, which are slight within the atomic spheres, ended near or below parallel spins and wasn't followed up. DFT often gives a metal weak moments that the real one lacks, so this one's may not be real."]}, "run_times": {"relaxation_and_ground_state": ["The learned potential PET-MAD, first guess at the structure, which DFT may not use (12 atoms): 12 s on 4 vCPUs (AMD EPYC).", "r²SCAN single point, 7 runs (12 atoms): from 11 s (196 k-points, light settings) to 33 s (49 k-points, spin-polarised) on 4 vCPUs, summing to 2.8 min.", "r²SCAN single point, 9 runs (spin-polarised): from 20 s (12 atoms, 500 k-points) to 48 s (24 atoms, 100 k-points, light settings) on 16 vCPUs, summing to 4.9 min.", "r²SCAN relaxation (12 atoms, 196 k-points, 5 steps): 12 s on 16 vCPUs (AMD EPYC).", "r²SCAN single point with band energies (12 atoms, 500 k-points, bands at 150 k-points, spin-polarised): 36 s on 16 vCPUs (AMD EPYC).", "Together these used 1.7 vCPU-hours."]}}